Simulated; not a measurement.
{"about": "The threshold displacement energy is the least kinetic energy that one atom of a crystal has to be given for a defect to be left behind. It decides which ions and electrons damage the crystal in plasma etching, ion implantation and electron microscopy, and it depends strongly on the direction of the kick.", "case": "As, bonded to 2 Ga and 2 In, in InGaAs2 (CuAu-ordered zinc blende structure), kicked in one direction (random direction 2, along [1 −0.03 0.14], 47° from pointing at a bonded neighbour)", "series": ["Displacing As, bonded to 2 Ga and 2 In, in InGaAs2 (CuAu-ordered zinc blende structure), as the kick's direction (indexed in pseudo-cubic axes) changes", "Displacing an atom Z, bonded to 2 A and 2 X, in crystals AXZ2 of the CuAu-ordered zinc blende structure, with the kick's direction fixed (random direction 2, along [1 −0.03 0.14], 47° from pointing at a bonded neighbour), as the crystal changes"], "method": "Born–Oppenheimer molecular dynamics in r²SCAN, in VASP (plane waves to 300 eV, the PAW files In_d_GW, Ga, As, one mean-value k-point, no spin, and Gaussian smearing of 0.1 eV), in a cell of 144 atoms at the lattice constants of r²SCAN. One atom of the relaxed crystal is given the kick, and our own velocity Verlet integrator moves the atoms on VASP's forces. Friction on the half of the atoms that lie farthest from the kick stands in for the rest of the crystal. A trajectory ends once every atom is back on a site of its own element, though not necessarily its first one, or once the damage has stopped changing. What is left is then relaxed, and counts as damage if an atom is still out of place and the cell lies over 0.5 eV above the perfect one. The kick is raised in strides of 20%, or more while no atom gets far, and the first stride that leaves damage is halved. Where an atom first went over 1.8 bonds and came back, at under two thirds of the threshold, the kicks 9.5% on either side are tried too. This ordered crystal stands in for the alloy in chips, which is random.", "limits": "The nuclei are classical and start at rest, with no thermal or zero-point motion, which would blur the threshold. The electrons stay in their lowest state without spin, so excited states and doping play no part. The cell as a whole is neutral, though a vacancy and an interstitial in it can take opposite charges. Damage counts as lasting if it's still there at the end, however small the barrier to its healing, so much of it may not survive at room temperature. A stronger kick doesn't always leave more damage, and a narrow window of damage can be missed between the kicks that were tried, or below them.", "tests_of_the_method": "The cell's size, the friction and the rules for ending a trajectory were tested without DFT, on 180 thresholds in eight classical models of Si, diamond, SiC, GaN, CdTe, quartz and MgO, against longer runs in cells of about 4,000 atoms with no friction, and with the damage relaxed in both. Of the thresholds for any damage, 60% were the same and 86% within 20%, but 8% differed by over a factor of 1.5, and those for a vacancy and an interstitial did about as well. In the same models a search in steps of 9.5% found a lower window of damage in a tenth of the cases, a median 30% lower. The PAW files' errors at short range are from two free atoms' energy in r²SCAN, in VASP at 400 eV, less that with all electrons, in PySCF. Of 24 relaxed vacancy–interstitial pairs that were drawn at random (in Al2O3, AlN, GaAs, Ge, MgO, Si3N4, SiC, SiGe, SiO2), and run for 0.5 ps at about 250 K, 24 lasted. ", "lab_check": "In tetrahedral semiconductors this method passed its check against measurements. It sets r²SCAN's least threshold for a vacancy and an interstitial, over 10 to 16 directions, against one study's least threshold for each atom, as measured by irradiation with electrons: Si in Si, 10.4 against 12.9 eV (−19%, Loferski and Rappaport, Phys. Rev. 111, 432 (1958)); Ge in Ge, 9.52 against 14.5 eV (−34%, Loferski and Rappaport, Phys. Rev. 111, 432 (1958)); C in diamond, 31.1 against 35 eV (−11%, Phys. Rev. B 14, 3690 (1976)); C in SiC (3C), 18 against 21 eV (−14%, Limoge, C. R. Physique 9, 370 (2008)); As in GaAs, 10.4 against 10 eV (+4%, Barry et al., IEEE Trans. Nucl. Sci. 37, 1726 (1990)); P in InP, 10.4 against 8 eV (+30%, Massarani and Bourgoin, Phys. Rev. B 34, 2470 (1986)); Ga in GaN, 23.7 against 19 eV (+25%, IEEE Trans. Nucl. Sci. (2002)). The median error is 19%, against a pass mark of 25%. Of the 13 pairs whose measured values differ by a factor of 1.5 or more, 11 are in the right order, against a mark of 80%, and the error in their log ratios is 32% of those ratios' size, against a mark of 50%. Our rule for an empty site was changed after InP's first results had been seen. That is 7 of the 14 atoms that were planned, and the rest were left out for their cost and their little use in chips. Indium in InP wasn't among them, as its two measurements disagree (3 to 4 eV, and 6.7), but our 10.4 eV is at least 55% over both, and with 6.7 the pairs' order would just miss its mark. Our damage may be among any element and has to last only a picosecond or less, whereas a measurement is put down to one element, and sees only defects that last far longer.", "crystal_in_r²SCAN": {"name": "InGaAs2 (CuAu-ordered zinc blende structure)", "axes_in_which_directions_are_indexed_Å": {"a": [4.153, 4.153, 0.0], "b": [-4.153, 4.153, 0.0], "c": [0.0, 0.0, 5.921]}, "volume_per_atom_Å³": 25.53, "masses_Da": {"In": 114.82, "Ga": 69.72, "As": 74.92}, "shortest_distance_between_the_supercell's_images_Å": 17.2, "the_struck_atom's_bonds_Å": {"Ga": [2.48, 2.48], "In": [2.62, 2.62]}, "the_struck_atom's_Bader_charge": -0.73, "mean_Bader_charges": {"In": 0.78, "Ga": 0.68, "As": -0.73}}, "direction": {"name": "random direction 2, along [1 −0.03 0.14], 47° from pointing at a bonded neighbour", "unit_vector": [0.719, 0.68, 0.139], "atoms_near_its_line": [{"element": "In", "ahead_Å": 1.19, "aside_Å": 2.33}, {"element": "Ga", "ahead_Å": 1.68, "aside_Å": 1.83}, {"element": "As", "ahead_Å": 3.29, "aside_Å": 2.29}, {"element": "Ga", "ahead_Å": 4.51, "aside_Å": 1.75}]}, "threshold_displacement_energy_in_r²SCAN": {"for_any_lasting_damage": {"eV": 11.4, "between_eV": [10.9, 11.9]}, "for_a_vacancy_and_an_interstitial": {"eV": 11.4, "between_eV": [10.9, 11.9]}, "about": "Each is the middle of the two kicks that it lies between. The second needs an empty site: one that is left over when as many sites as possible are each given an atom of their own, within 0.8 of their shortest bond, or 0.65 for an atom of another element that has a nearer site. The second is usually sought up to three times the first, or 153 eV. The first also counts switched bonds and swapped atoms, if they cost over 0.5 eV. Either counts damage among any of the crystal's elements, and not only the struck one."}, "kicks_tried_in_r²SCAN": [{"kick_eV": 6.91, "outcome": "no damage: the crystal healed", "farthest_move_of_the_struck_atom_Å": 1.8, "most_kinetic_energy_of_another_atom_eV": 1.0, "fs": 189, "steps": 36, "drift_in_energy_as_percent_of_the_kick": 0.8}, {"kick_eV": 8.29, "outcome": "no damage: the crystal healed", "farthest_move_of_the_struck_atom_Å": 2.3, "most_kinetic_energy_of_another_atom_eV": 1.1, "fs": 340, "steps": 56, "drift_in_energy_as_percent_of_the_kick": 0.4}, {"kick_eV": 9.95, "outcome": "no damage: the crystal healed as it was relaxed", "farthest_move_of_the_struck_atom_Å": 3.05, "most_kinetic_energy_of_another_atom_eV": 1.2, "fs": 709, "steps": 108, "drift_in_energy_as_percent_of_the_kick": -0.4}, {"kick_eV": 10.9, "outcome": "no damage: the crystal healed as it was relaxed", "farthest_move_of_the_struck_atom_Å": 3.29, "most_kinetic_energy_of_another_atom_eV": 1.2, "fs": 708, "steps": 110, "drift_in_energy_as_percent_of_the_kick": -1.1}, {"kick_eV": 11.9, "outcome": "damage (empty sites: 1 As; atoms between sites or sharing one: 2 As)", "farthest_move_of_the_struck_atom_Å": 4.3, "most_kinetic_energy_of_another_atom_eV": 1.3, "stored_energy_eV": 5.54, "fs": 948, "steps": 144, "drift_in_energy_as_percent_of_the_kick": -1.0}], "course_of_the_weakest_damaging_kick_in_r²SCAN": {"kick_eV": 11.9, "columns": ["fs", "the struck atom's distance from its site, Å", "its kinetic energy, eV", "the cell's potential energy, eV"], "rows": [[7.1, 0.39, 11.16, 0.74], [9.2, 0.5, 10.69, 1.2], [13.54, 0.72, 9.52, 2.31], [18.17, 0.94, 8.19, 3.45], [28.57, 1.38, 6.07, 4.7], [40.49, 1.82, 4.78, 5.37], [61.21, 2.48, 3.32, 7.07], [93.88, 3.23, 0.98, 8.86], [138.45, 3.61, 0.59, 9.02], [205.95, 4.09, 0.23, 9.31], [303.45, 4.26, 0.2, 8.47], [453.45, 3.43, 0.17, 8.1], [678.45, 3.14, 0.07, 8.19]], "highest_potential_energy": {"eV": 9.4, "as_percent_of_the_kick": 79, "fs": 228.5, "the_struck_atom's_distance_from_its_site_Å": 4.21}, "most_kinetic_energy_of_another_atom": {"element": "Ga", "eV": 1.28, "fs": 37.4}, "closest_approaches_Å": {"As–As": 2.18, "As–Ga": 2.01, "As–In": 2.32, "Ga–Ga": 3.37, "Ga–In": 2.59, "In–In": 2.91}, "error_of_the_PAW_files_for_two_free_atoms_that_close_as_percent_of_the_kick": {"As–As": -0.2, "As–Ga": 0.2}}, "what_it_leaves_in_r²SCAN": {"kick_eV": 11.9, "the_struck_atom_ends": "sharing a site of As with an atom of As, 3.6 Å from its start", "empty_sites": [{"element": "As", "from_the_struck_atom's_site_Å": 0.0}], "atoms_out_of_place": 2, "those_atoms": [{"atom": "the struck As (number 2)", "moved_Å": 3.64, "nearest_site": "As", "from_that_site_Å": 1.2, "from_the_nearest_empty_site_or_its_periodic_image_Å": 3.64, "shares_that_site_with_number": 7, "neighbours_Å": [["As", 2.34], ["Ga", 2.39], ["Ga", 2.42]]}, {"atom": "another As (number 7)", "moved_Å": 1.4, "nearest_site": "As", "from_that_site_Å": 1.4, "from_the_nearest_empty_site_or_its_periodic_image_Å": 4.38, "shares_that_site_with_number": 2, "neighbours_Å": [["As", 2.34], ["In", 2.53], ["In", 2.57]]}], "atoms_that_took_a_like_atom's_site": 0, "stored_energy_eV": 5.54, "stored_as_percent_of_the_kick": 47}, "energies_by_method": {"about": "Single points in VASP, without spin, on the r²SCAN structures from the kick of 11.9 eV, each less the perfect cell's energy in the same method. They show how far the methods agree on the energies behind the threshold, and aren't thresholds themselves.", "potential_energy_of_its_highest_frame": {"r²SCAN": {"eV": 9.4}, "PBEsol": {"eV": 8.24, "percent_over_r²SCAN": -12.3}, "RPBE": {"eV": 8.6, "percent_over_r²SCAN": -8.5}, "HSE06": {"eV": 9.74, "percent_over_r²SCAN": 3.6}, "with_other_settings": {"r²SCAN on four k-points": {"eV": 9.27, "percent_over_r²SCAN": -1.4}}, "the_methods_agree_on_its_sign": true}, "energy_stored_in_the_relaxed_damage": {"r²SCAN": {"eV": 5.54}, "PBEsol": {"eV": 4.84, "percent_over_r²SCAN": -12.8}, "RPBE": {"eV": 5.0, "percent_over_r²SCAN": -9.8}, "HSE06": {"eV": 5.65, "percent_over_r²SCAN": 1.9}, "with_other_settings": {"r²SCAN on four k-points": {"eV": 5.45, "percent_over_r²SCAN": -1.6}}, "the_methods_agree_on_its_sign": true}, "spin": "In r²SCAN, a start from parallel moments on the atoms around the damage finds no lower state with spin."}, "projectiles_from_r²SCAN's_threshold_for_any_damage": {"about": "The least energy with which each could hand a free atom of this element 11.4 eV, in one head-on collision. These aren't a real ion's thresholds: it loses energy on its way in and pushes on several atoms at once, but in a compound can hand on more by way of another element's atom.", "ions_eV": {"H": 218.0, "He": 59.2, "B": 25.9, "F": 17.7, "Ar": 12.6, "As": 11.4, "Xe": 12.3}, "electron_keV": 301.0}, "structures": {"about": "Lengths are in Å, positions are Cartesian, and atoms are counted from 0.", "primitive_cell": {"symbols": ["In", "Ga", "As", "As"], "cell": [[4.1531, 0.0, 0.0], [0.0, 4.1531, 0.0], [0.0, 0.0, 5.9211]], "positions": [[0.0, 0.0, 0.0], [2.0765, 2.0765, 2.9606], [0.0, 2.0765, 1.5979], [2.0765, 0.0, 4.3232]]}, "struck_atom_of_the_primitive_cell": 2, "supercell_in_primitive_vectors": [[3, 0, 2], [0, 3, 2], [-3, 0, 2]], "struck_atom_of_the_supercell": {"number": 2, "starts_at": [-8.306, 2.077, 13.44]}, "supercell_after_the_kick_of_11.9_eV": {"symbols": ["In", "Ga", "As", "As", "In", "Ga", "As", "As", "In", "Ga", "As", "As", "In", "Ga", "As", "As", "In", "Ga", "As", "As", "In", "Ga", "As", "As", "In", "Ga", "As", "As", "In", "Ga", "As", "As", "In", "Ga", "As", "As", "In", "Ga", "As", "As", "In", "Ga", "As", "As", "In", "Ga", "As", "As", "In", "Ga", "As", "As", "In", "Ga", "As", "As", "In", "Ga", "As", "As", "In", "Ga", "As", "As", "In", "Ga", "As", "As", "In", "Ga", "As", "As", "In", "Ga", "As", "As", "In", "Ga", "As", "As", "In", "Ga", "As", "As", "In", "Ga", "As", "As", "In", "Ga", "As", "As", "In", "Ga", "As", "As", "In", "Ga", "As", "As", "In", "Ga", "As", "As", "In", "Ga", "As", "As", "In", "Ga", "As", "As", "In", "Ga", "As", "As", "In", "Ga", "As", "As", "In", "Ga", "As", "As", "In", "Ga", "As", "As", "In", "Ga", "As", "As", "In", "Ga", "As", "As", "In", "Ga", "As", "As", "In", "Ga", "As", "As"], "cell": [[12.4592, 0.0, 11.8422], [0.0, 12.4592, 11.8422], [-12.4592, 0.0, 11.8422]], "positions": [[-8.24, 0.49, 11.95], [-6.13, 1.84, 14.27], [-5.73, 4.05, 15.08], [-6.23, 0.01, 16.07], [-8.28, 3.57, 11.97], [-6.35, 6.33, 14.55], [-8.42, 6.02, 13.26], [-6.29, 3.18, 17.17], [-8.43, 4.22, 18.04], [-6.23, 6.25, 20.78], [-8.35, 6.35, 19.47], [-6.22, 4.16, 22.1], [-8.32, 8.33, 17.75], [-6.25, 10.39, 20.73], [-8.31, 10.4, 19.36], [-6.23, 8.34, 22.12], [-4.17, -0.01, 5.92], [-2.07, 2.07, 8.85], [-4.15, 2.08, 7.49], [-1.98, -0.06, 10.13], [-4.05, -0.16, 11.67], [-2.05, 2.05, 14.8], [-3.91, 1.92, 13.19], [-2.08, -0.01, 16.17], [-4.18, 0.06, 17.74], [-1.99, 2.0, 20.82], [-4.05, 2.0, 19.52], [-2.01, -0.06, 22.16], [-4.12, 4.14, 11.8], [-2.14, 6.23, 14.78], [-4.14, 6.29, 13.31], [-2.2, 4.14, 16.16], [-4.07, 4.15, 18.04], [-2.03, 6.24, 20.75], [-4.13, 6.31, 19.45], [-2.05, 4.14, 22.1], [-4.12, 8.36, 11.76], [-2.09, 10.38, 14.82], [-4.15, 10.37, 13.45], [-2.08, 8.29, 16.16], [-4.17, 8.29, 17.74], [-2.04, 10.33, 20.65], [-4.17, 10.37, 19.35], [-2.05, 8.31, 22.09], [-4.14, 8.29, 23.69], [-2.1, 10.36, 26.66], [-4.15, 10.36, 25.27], [-2.09, 8.3, 28.04], [0.08, -0.04, 0.03], [1.64, 2.1, 3.25], [-0.08, 2.1, 1.57], [2.1, 0.0, 4.35], [-0.02, 0.0, 5.94], [2.02, 2.02, 9.0], [0.02, 2.08, 7.52], [2.05, -0.06, 10.31], [-0.03, -0.02, 11.88], [2.1, 2.08, 14.79], [0.03, 2.08, 13.45], [2.09, 0.0, 16.15], [0.02, 0.01, 17.75], [2.06, 2.08, 20.72], [0.0, 2.08, 19.35], [2.16, 0.05, 22.14], [-0.01, 4.17, 5.94], [2.04, 6.28, 8.96], [0.01, 6.25, 7.52], [2.06, 4.16, 10.28], [-0.01, 4.16, 11.86], [2.08, 6.23, 14.79], [-0.03, 6.23, 13.46], [2.06, 4.16, 16.16], [-0.06, 4.14, 17.71], [2.09, 6.19, 20.73], [0.02, 6.2, 19.34], [2.14, 4.12, 22.12], [0.04, 4.2, 23.66], [2.07, 6.25, 26.58], [-0.02, 6.24, 25.28], [2.13, 4.21, 28.04], [-0.03, 8.31, 11.87], [2.11, 10.4, 14.77], [0.0, 10.38, 13.48], [2.11, 8.32, 16.14], [0.03, 8.26, 17.72], [2.09, 10.39, 20.69], [0.03, 10.34, 19.3], [2.05, 8.3, 22.03], [0.02, 8.32, 23.69], [2.09, 10.38, 26.64], [-0.01, 10.37, 25.31], [2.08, 8.29, 27.99], [0.01, 8.32, 29.6], [2.1, 10.42, 32.61], [0.04, 10.41, 31.2], [2.05, 8.36, 33.98], [4.22, 0.11, 5.93], [6.24, 2.05, 8.93], [4.07, 2.05, 7.69], [6.24, -0.03, 10.27], [4.16, -0.05, 11.86], [6.21, 2.06, 14.8], [4.16, 2.07, 13.42], [6.22, -0.02, 16.15], [4.16, 0.02, 17.77], [6.27, 2.08, 20.72], [4.16, 2.08, 19.38], [6.22, 0.01, 22.09], [4.16, 4.18, 11.85], [6.21, 6.22, 14.8], [4.15, 6.3, 13.42], [6.21, 4.14, 16.16], [4.14, 4.15, 17.76], [6.2, 6.2, 20.76], [4.16, 6.23, 19.36], [6.2, 4.1, 22.14], [4.15, 8.45, 11.87], [6.21, 10.38, 14.79], [4.16, 10.62, 13.39], [6.22, 8.3, 16.15], [4.16, 8.32, 17.77], [6.23, 10.38, 20.71], [4.17, 10.43, 19.32], [6.22, 8.31, 22.07], [4.11, 8.21, 23.62], [6.21, 10.35, 26.64], [4.15, 10.29, 25.26], [6.2, 8.25, 27.97], [8.33, -0.02, 11.86], [10.31, 2.08, 14.82], [8.28, 2.07, 13.43], [10.38, 0.0, 16.17], [8.33, 4.16, 11.84], [10.37, 6.24, 14.81], [8.3, 6.22, 13.45], [10.38, 4.16, 16.18], [8.29, 4.16, 17.76], [10.38, 6.23, 20.7], [8.28, 6.22, 19.38], [10.41, 4.15, 22.05], [8.28, 8.31, 17.78], [10.41, 10.4, 20.69], [8.3, 10.41, 19.34], [10.41, 8.32, 22.03]]}}, "run_times": ["r²SCAN relaxation of the crystal's own cell in VASP (4 atoms): 435 s on 16 vCPUs (Intel Xeon).", "r²SCAN relaxation in VASP (144 atoms): 983 s on 32 vCPUs (AMD EPYC).", "a leg of a r²SCAN trajectory in VASP, 14 runs (144 atoms): 839 to 3,743 s each on 32 vCPUs (AMD EPYC, Intel Xeon).", "r²SCAN relaxation after a trajectory, in VASP, 3 runs (144 atoms): 1,123 to 1,610 s each on 32 vCPUs (AMD EPYC, Intel Xeon).", "single points in VASP (r²SCAN, PBEsol, RPBE), 3 runs (144 atoms): 477 to 611 s each on 32 vCPUs (AMD EPYC, Intel Xeon).", "single point in VASP (r²SCAN), 4 runs (144 atoms): 425 to 1,261 s each on 32 vCPUs (AMD EPYC, Intel Xeon).", "single points in VASP (r²SCAN, HSE06), 3 runs (144 atoms): 6,513 to 8,420 s each on 32 vCPUs (AMD EPYC, Intel Xeon).", "r²SCAN single point in VASP, with Bader's charges by critic2 (144 atoms): 457 s on 32 vCPUs (Intel Xeon)."]}